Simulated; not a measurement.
{"formula": "LaYGaAl", "space_group": "Amm2", "property": "relaxed structure and formation energy", "method": {"name": "r²SCAN", "program": "dft", "known_error": "On alloys and other crystals with few anions or none in our tests, it missed measured formation enthalpies by 0.05 eV per atom and volumes by 1.5% on average. Its competing phases and elements may have used any of our builds. Put on one zero, their energies agreed within 0.13 meV per atom in nine of ten, but about one magnetic run in fifty ended in another state."}, "notes": ["A learned potential took the relaxation's first steps, and DFT finished it. No distortion of lower symmetry was looked for, except any that an order of spins or orbitals brings, so the crystal may be unstable against one.", "The hull is built from a list of measured and predicted phases of these elements, in the same method. Most of those were relaxed by a learned potential and then loosely by DFT, which in a few left the potential's cell as it was.", "In our tests the cohesive energies of 22 transition metals missed by 0.4 eV per atom on average, and a compound carries its elements' errors in proportion.", "The states at the Fermi level are averaged over about 0.1 eV.", "Our list of phases has no other structure of this formula, so none was compared."], "caution": "Some of these results are doubtful; see the notes after them.", "values": {"formation_energy_eV_per_atom": -0.574, "energy_above_hull_meV_per_atom": 41, "cohesive_energy_eV_per_atom": 4.2, "band_gap_eV": 0.0, "states_at_fermi_level_per_eV_per_atom": 0.64, "unenhanced_sommerfeld_coefficient_mJ_per_K2_per_mol_of_atoms": 1.5, "density_g_per_cm3": 5.0, "volume_Å3_per_atom": 26.96, "magnetic_order": "ferromagnetic", "kind_of_order_is_decided_in_this_method": false, "net_moment_μB_per_formula_unit": 0.39, "dimensions_of_bonding": 3, "is_polar": true, "nearest_neighbours_Å": {"Ga–Al": 2.62, "Y–Al": 3.17, "La–Ga": 3.2}, "neighbours": {"La": "4 Ga at 3.20 Å, 3 Al (1 at 3.28 and 2 at 3.30 Å) and 6 Y (2 at 3.78 and 4 at 3.99 Å)", "Y": "4 Al at 3.17 Å, 3 Ga (2 at 3.21 and 1 at 3.39 Å) and 6 La (2 at 3.78 and 4 at 3.99 Å)", "Ga": "2 Al at 2.62 Å (107° apart), 4 La at 3.20 Å and 3 Y (2 at 3.21 and 1 at 3.39 Å)", "Al": "2 Ga at 2.62 Å (107° apart), 4 Y at 3.17 Å and 3 La (1 at 3.28 and 2 at 3.30 Å)"}, "lowest_mixture_of_other_formulas": [{"formula": "LaAl", "space_group": "Cmcm", "share_of_atoms": 0.5, "formation_energy_eV_per_atom": -0.466, "structure_is_from": "the Materials Project"}, {"formula": "YGa", "space_group": "Cmcm", "share_of_atoms": 0.5, "formation_energy_eV_per_atom": -0.764, "structure_is_from": "the Materials Project"}], "energy_above_that_mixture_meV_per_atom": 41}, "structure": {"cell": {"a": 4.211, "b": 4.508, "c": 11.361}, "sites": [["La", "2a", 0, 0, 0], ["Y", "2b", 0.5, 0, 0.2766], ["Ga", "2b", 0.5, 0, 0.5751], ["Al", "2a", 0, 0, 0.7116]], "relaxed_in": "r²SCAN", "before_relaxation": {"source": "a calculated one from the Alexandria database", "space_group": "Amm2", "cell": {"a": 4.213, "b": 4.483, "c": 11.383}, "sites": [["La", "2a", 0, 0, 0], ["Y", "2b", 0.5, 0, 0.2795], ["Ga", "2b", 0.5, 0, 0.5753], ["Al", "2a", 0, 0, 0.7138]]}}, "notes_on_the_results": {"notes": ["The formation energy is relative to double hcp La, hcp Y (ferromagnetic in r²SCAN, unlike the real metal; the moments lower that metal by about 40 meV per Y atom), α-Ga and fcc Al.", "The magnetic order is undecided, since the lowest states are too close to rank with confidence. DFT often gives a metal weak moments that the real one lacks, so this one's may not be real."]}, "run_times": {"relaxation_and_ground_state": ["The learned potential PET-MAD, first guess at the structure, which DFT may not use (4 atoms): 17 s on 4 vCPUs (AMD EPYC).", "r²SCAN single point, 8 runs: from 11 s (4 atoms, 336 k-points, light settings) to 61 s (8 atoms, 168 k-points, spin-polarised, light settings) on 4 vCPUs (Intel Xeon), summing to 4.9 min.", "r²SCAN single point, 2 runs (8 atoms, spin-polarised, light settings): 14 s (192 k-points) and 18 s (168 k-points) on 16 vCPUs (Intel Xeon).", "r²SCAN relaxation, 3 runs (4 atoms): from 31 s (1,944 k-points, 4 steps) to 54 s (1,944 k-points, spin-polarised, 4 steps) on 16 vCPUs (Intel Xeon), summing to 2.1 min.", "r²SCAN relaxation (4 atoms, 420 k-points, 5 steps): 34 s on 4 vCPUs (Intel Xeon).", "r²SCAN single point with band energies (4 atoms, 1,944 k-points, bands at 304 k-points, spin-polarised): 48 s on 16 vCPUs (Intel Xeon).", "Together these used 78 vCPU-minutes."]}}